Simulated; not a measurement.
{"formula": "NaHF2", "space_group": "R-3m", "property": "relaxed structure and formation energy", "method": {"name": "r²SCAN", "program": "dft", "known_error": "On oxides and halides in our tests, it missed measured formation enthalpies by 0.07 eV per atom and volumes by 1% on average. Its competing phases and elements may have used one too. Put on one zero, their energies agreed within 0.13 meV per atom in nine of ten, but about one magnetic run in fifty ended in another state."}, "notes": ["A learned potential took the relaxation's first steps, and DFT finished it. No distortion of lower symmetry was looked for, except any that an order of spins or orbitals brings, so the crystal may be unstable against one.", "The hull is built from a list of measured and predicted phases of these elements, in the same method. Most of those were relaxed by a learned potential and then loosely by DFT, which in a few left the potential's cell as it was.", "The formation energy leaves out zero-point energy, which matters with so much hydrogen.", "The formation energy is relative to bcc Na, H₂ molecules and F₂ molecules.", "The gap of a halide in r²SCAN is typically 25 to 35% too narrow, by our tests."], "values": {"formation_energy_eV_per_atom": -2.387, "energy_above_hull_meV_per_atom": 0, "cohesive_energy_eV_per_atom": 3.68, "band_gap_eV": 7.81, "gap_is_direct": false, "least_direct_gap_eV": 7.9, "density_g_per_cm3": 2.21, "volume_Å3_per_atom": 11.62, "magnetic_order": "none", "dimensions_of_bonding": 3, "is_polar": false, "nearest_neighbours_Å": {"H–F": 1.14, "Na–F": 2.29}, "neighbours": {"Na": "6 F at 2.29 Å [NaF₆ octahedron, angles 83 to 97°]", "H": "2 F at 1.14 Å (180° apart)", "F": "1 H at 1.14 Å and 3 Na at 2.29 Å"}, "shortest_distances_of_other_pairs_Å": {"Na–Na": 3.43}, "lowest_mixture_of_other_formulas": [{"formula": "NaH2F3", "space_group": "Pnma", "share_of_atoms": 0.75, "formation_energy_eV_per_atom": -2.158, "structure_is_from": "OQMD"}, {"formula": "NaF", "space_group": "Fm-3m", "share_of_atoms": 0.25, "formation_energy_eV_per_atom": -2.951, "structure_is_from": "the Materials Project"}], "energy_above_that_mixture_meV_per_atom": -31}, "measured": ["Measured at an unlisted temperature: a = 3.474 Å and c = 13.750 Å (Journal de Physique (Paris) 25, 474, 1964; COD 1541847). That crystal had deuterium in place of hydrogen. The relaxed volume is 3.0% smaller. In the measured cell, the relaxed fractional coordinates put every atom within 0.01 Å of its measured place.", "The measured enthalpy of formation is −2.384 eV per atom, at 298 K, taken here to be of the form with space group R-3m (assessed by Wagman et al., NBS Technical Note 270-8, 1981).", "The measured heat capacity is 18.75 J/(K·mol of atoms), at 298 K (assessed by Wagman et al., NBS Technical Note 270-8, 1981).", "The measured standard entropy is 22.73 J/(K·mol of atoms), at 298 K (assessed by Wagman et al., NBS Technical Note 270-8, 1981).", "A measured enthalpy of formation is usually for about 298 K, and from the elements in their standard states. It includes zero-point motion and the heat that the compound and its elements take up from 0 K, which a calculated formation energy leaves out.", "Measured: density 2.14 g/cm³.", "Measured: formation enthalpy -920.5 kJ/mol (298.15 K, evaluated thermochemical table).", "Measured: formation enthalpy -920.5 kJ/mol, or -2.385 eV/atom (298.15 K, evaluated thermochemical table).", "Measured: volume 11.98 Å³/atom (diffraction)."], "structure": {"cell": {"a": 3.427, "c": 13.712}, "sites": [["Na", "3a", 0, 0, 0], ["H", "3b", 0, 0, 0.5], ["F", "6c", 0, 0, 0.4172]], "relaxed_in": "r²SCAN", "before_relaxation": {"source": "a measured one, of the deuterated compound, from the Crystallography Open Database", "space_group": "R-3m", "cell": {"a": 3.474, "c": 13.75}, "sites": [["Na", "3a", 0, 0, 0], ["H", "3b", 0, 0, 0.5], ["F", "6c", 0, 0, 0.4176]]}}, "notes_on_the_results": {"notes": ["Through its 6 F, Na shares edges with 6 Na.", "Another structure of this formula, one built by analogy with a form of KHF₂, in space group I4/mcm, lies 18 meV per atom above the crystal.", "The relaxed crystal is itself among the listed phases, one from the Materials Project, and the Materials Project or the COD lists a sample in its space group.", "No moments survive from a start with parallel spins.", "The band gap is indirect, from the zone-boundary point k = (0, 0, 1.5) to Γ. The least direct gap lies at Γ. Here k is in the reciprocal axes of the conventional cell."]}, "run_times": {"relaxation_and_ground_state": ["r²SCAN single point, 2 runs (4 atoms): 4 s (196 k-points, spin-polarised) and 5 s (864 k-points) on 4 vCPUs (AMD EPYC).", "r²SCAN relaxation (4 atoms, 196 k-points, 6 steps): 4 s on 4 vCPUs (AMD EPYC).", "r²SCAN single point with band energies, 2 runs (4 atoms, 196 k-points): 3 s (bands at 18 k-points) and 5 s (bands at 150 k-points) on 4 vCPUs (AMD EPYC).", "Together these used 84 vCPU-seconds."]}}